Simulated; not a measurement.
{"formula": "AuIn3O6", "space_group": "P-1", "property": "lattice thermal conductivity", "of": {"temperature_K": 600}, "method": {"name": "the phonons' Boltzmann equation with three-phonon, four-phonon and isotope scattering, and wave-like tunnelling between branches, on forces from r²SCAN", "program": "The DFT code, phono3py 4.13 and FourPhonon 1.3, with our own scripts for the force constants", "known_error": "In our test of r²SCAN near 300 K on 7 crystals with such strongly damped phonons, it was typically a factor of 1.4 from the measured value, and mostly too low."}, "notes": ["The crystal is taken as perfectly ordered, and any mixing of its elements on one kind of site, as in a solid solution, would usually lower the conductivity, and greatly if their masses differ widely.", "The conductivity is a mean over directions, for the perfect lattice as it is at 0 K, whether or not that survives to this temperature.", "The force constants were fitted to the forces in 142 randomly displaced supercells, with Born charges found by perturbation theory with r²SCAN.", "The strongest bonds set the cubic forces' share, which says little of a loosely held atom.", "The carriers' medians are weighted by the heat that each mode carries, and that of the free path needn't be the product of the other two. These medians follow whichever modes still carry the heat, so more scattering can raise them.", "Branches are counted from the lowest at each wavevector.", "The phonons' mesh has 945 wavevectors, and a listed mode's share of the heat is that of all its equivalent wavevectors together. The modes nearest Γ also stand for the longer waves that the mesh misses, so their shares, and those of the lowest frequencies, depend on the mesh.", "Tunnelling between branches is in the conductivity, and is left out of the shares of the heat and of the medians.", "An element's sites are numbered in the order in which the structure lists them.", "Wavevectors q are in the reciprocal axes of the conventional cell.", "The values leave out spin–orbit coupling.", "The remaining notes are on the crystal's structure and ground state.", "The gap of an oxide of Zn, Cd, In or tetravalent Sn in r²SCAN is often half the real one."], "caution": "Some of these results are doubtful; see the notes after them.", "structure": {"cell": {"a": 3.348, "b": 5.414, "c": 6.964, "alpha": 88.53, "beta": 78.33, "gamma": 89.06}, "sites": [["Au", "1a", 0, 0, 0], ["In", "1b", 0, 0, 0.5], ["In", "2i", 0.3833, 0.5277, 0.7626], ["O", "2i", 0.1162, 0.1949, 0.2223], ["O", "2i", 0.1775, 0.6717, 0.0938], ["O", "2i", 0.4715, 0.255, 0.5409]], "relaxed_in": "r²SCAN", "starting_structure": "a calculated one, made by putting other elements into a structure from the Materials Project or the Crystallography Open Database and relaxing it with the learned potential PET-OMat"}, "values": {"conductivity_W_per_m_K": 3.8, "conductivity_by_axis_W_per_m_K": {"a": 4.0, "b": 4.2, "c": 3.1}, "principal_conductivities_W_per_m_K": [3.0, 3.9, 4.4], "isotopically_pure_conductivity_W_per_m_K": 3.8, "conductivity_in_100_nm_grains_W_per_m_K": 2.9, "conductivity_by_axis_within_one_100_nm_grain_W_per_m_K": {"a": 3.0, "b": 3.2, "c": 2.5}, "frequency_below_which_heat_is_carried_in_100_nm_grains_cm-1": {"50%": 78, "90%": 278}, "percent_of_heat_by_the_lowest_three_branches_in_100_nm_grains": 63, "lattice_thermal_diffusivity_mm2_per_s": 1.2, "isochoric_heat_capacity_MJ_per_m3_K": 3.14, "heat_carriers": {"median_free_path_nm": 20, "median_speed_km_per_s": 2.9, "median_lifetime_ps": 5.6, "percent_of_heat_capacity_that_carries_half_the_heat": 0.64}, "frequency_below_which_heat_is_carried_cm-1": {"50%": 59, "90%": 196}, "percent_of_heat_by_frequency_cm-1": {"0 to 50": 39, "50 to 100": 34, "100 to 150": 11, "150 to 200": 7, "200 to 250": 2, "250 to 300": 1, "300 to 350": 1, "350 to 400": 2, "over 400": 4}, "percent_of_heat_by_branch": {"1": 16, "2": 28, "3": 28, "4": 3, "5": 3, "6": 1, "7 to 30": 21}, "modes_that_carry_the_most_heat": [{"branch": 3, "at": "q = (0, 1/9, 0)", "equivalent_wavevectors": 2, "frequency_cm-1": 44, "speed_km_per_s": 6.4, "lifetime_ps": 31, "percent_of_heat": 5.2}, {"branch": 3, "at": "q = (1/15, 0, 0)", "equivalent_wavevectors": 2, "frequency_cm-1": 36, "speed_km_per_s": 5.1, "lifetime_ps": 40, "percent_of_heat": 4.1}, {"branch": 3, "at": "q = (1/15, 0, 1/7)", "equivalent_wavevectors": 2, "frequency_cm-1": 51, "speed_km_per_s": 5.7, "lifetime_ps": 18, "percent_of_heat": 2.3}, {"branch": 2, "at": "q = (1/15, 0, 0)", "equivalent_wavevectors": 2, "frequency_cm-1": 20, "speed_km_per_s": 3.5, "lifetime_ps": 49, "percent_of_heat": 2.3}, {"branch": 3, "at": "q = (1/15, −1/9, 0)", "equivalent_wavevectors": 2, "frequency_cm-1": 55, "speed_km_per_s": 5.8, "lifetime_ps": 17, "percent_of_heat": 2.0}, {"branch": 2, "at": "q = (1/15, 1/9, 0)", "equivalent_wavevectors": 2, "frequency_cm-1": 32, "speed_km_per_s": 3.2, "lifetime_ps": 48, "percent_of_heat": 1.7}, {"branch": 2, "at": "q = (0, 0, 1/7)", "equivalent_wavevectors": 2, "frequency_cm-1": 20, "speed_km_per_s": 3.4, "lifetime_ps": 36, "percent_of_heat": 1.6}, {"branch": 2, "at": "q = (1/15, −1/9, 1/7)", "equivalent_wavevectors": 2, "frequency_cm-1": 39, "speed_km_per_s": 3.3, "lifetime_ps": 41, "percent_of_heat": 1.5}], "heat_capacity_weighted_anharmonic_linewidth_percent_of_frequency": 5.3, "cubic_forces_at_classical_thermal_displacements_percent_of_harmonic": 21, "four_phonon_percent_of_heat_carrying_phonons_scattering": 14, "tunnelling_percent_of_conductivity": 13}, "ground_state": {"method": "r²SCAN", "program": "dft", "energy_above_hull_meV_per_atom": 31, "magnetic_order": "none"}, "notes_on_the_results": {"notes": ["The direction of the lowest principal value lies 8° from the normal to a and b.", "The conductivity would be 14% higher without four-phonon scattering, and unchanged in the relaxation-time approximation.", "Our own correction for the longest sound waves, which phono3py's mesh samples poorly, gives 12% of the conductivity.", "The grains' walls are taken to scatter every phonon. The conductivity in grains includes 0.50 W/(m K) of tunnelling, which was calculated again with the walls' scattering added to the modes' widths. The values by axis within one grain include tunnelling.", "Tunnelling isn't calculated again for the mean values without four-phonon scattering and with one isotope of each element, but is held at 0.50 W/(m K).", "By the fitted force constants, the lowest optical mode at Γ is 107 cm⁻¹, moving the atoms mostly along a, with 62% of its kinetic energy on In (62% on In1) and 31% on Au; and the lowest mode of the waves that double the cell, at q = (0, 1/2, 0), is 61 cm⁻¹, moving the atoms mostly along c, with 45% of its kinetic energy on In (38% on In1), 41% on Au and 14% on O. A mode can be low because its atoms are heavy, so these shares needn't show which atom is held most loosely.", "At 600 K its phonons are strongly damped. Heat then also shifts their frequencies, which is left out, and can change the value by a third or more.", "A separate calculation of its harmonic spectrum, by frozen waves, found no imaginary mode at its own wavevectors."]}, "run_times": {"this_property": ["Drawing of randomly displaced supercells: 2 s on 4 vCPUs (AMD EPYC).", "r²SCAN single point, 84 runs: from 14 s (30 atoms, 12 k-points) to 29 s (50 atoms, 2×2×2 k-mesh) on 4 vCPUs (AMD EPYC), summing to 32 min.", "r²SCAN single point, 62 runs: from 7 s (50 atoms, 12 k-points) to 20 s (50 atoms, 3×3×3 k-mesh) on 16 vCPUs (AMD EPYC), summing to 11 min.", "r²SCAN DFPT permittivity and Born charges with their ground state (10 atoms, 126 k-points, further k-points of its own for the field's response): 31 s on 16 vCPUs (AMD EPYC).", "phono3py and FourPhonon, phonon Boltzmann transport with three-phonon scattering and randomly sampled four-phonon processes, after a fit of force constants to given forces (10 atoms, 945 three-phonon q-points): 10 min on 16 vCPUs (AMD EPYC).", "Together these used 8.0 vCPU-hours."]}}